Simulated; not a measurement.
{"formula": "Ag4MnTe4", "space_group": "I-42m", "property": "altermagnetism and spin splitting", "method": {"name": "r²SCAN+rVV10", "program": "dft", "known_error": "Its classing of a given order agreed with a second analysis for all 137 antiferromagnets in our tests, so it is as sure as the calculated order and structure."}, "notes": ["The values leave out spin–orbit coupling.", "The remaining notes are on the crystal's structure and ground state.", "r²SCAN+rVV10 can give a metal moments that are too large, or that the real one lacks, and can choose the wrong order."], "caution": "The crystal's structure or ground state is in some doubt; see the notes after the results.", "values": {"is_altermagnet": false, "largest_spin_moment_within_a_sphere_μB": 4.19}, "structure": {"cell": {"a": 6.289, "c": 12.904}, "sites": [["Ag", "4c", 0, 0.5, 0], ["Ag", "4e", 0, 0, 0.2416], ["Mn", "2a", 0, 0, 0], ["Te", "8i", 0.2543, 0.2543, 0.1244]], "relaxed_in": "r²SCAN+rVV10", "starting_structure": "a calculated one from the Alexandria database"}, "ground_state": {"method": "r²SCAN+rVV10", "program": "dft", "energy_above_hull_meV_per_atom": 108, "magnetic_order": "antiferromagnetic", "kind_of_order_is_decided_in_this_method": false}, "notes_on_the_results": {"notes": ["In the calculated order, spins are opposed in all of the Mn–Mn pairs at 6.29 Å and in half at 7.84 Å. The real crystal's pattern can be another.", "It isn't an altermagnet, since a translation takes one spin's atoms to the other's, which makes the two spins' bands the same at every k-point. None of the orders that were searched is one.", "The remaining notes are on the crystal's structure and ground state.", "The magnetic order is undecided, since the lowest states are too close to rank with confidence.", "In its magnetic order, a distortion strains the crystal by up to 0.3% and shifts atoms by up to 0.03 Å, which is averaged out in the structure that is given."]}}